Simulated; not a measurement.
{"formula": "CaHfO3", "space_group": "Imma", "property": "orbital make-up of the electronic states", "method": {"name": "r²SCAN, with Löwdin's projections of the states", "program": "our DFT code", "known_error": "In our tests on 61 crystals, our DFT code and VASP agreed within 0.05 eV on a centre and 1 point on a share nine times in ten, but another choice of orbitals often changes a share by 10 to 60% of itself, and typically moves a centre by 0.1 eV, or by 0.3 for an early metal's d and 0.7 for a metal's p."}, "notes": ["Our DFT code projects the states on free atoms' orbitals, made orthogonal by Löwdin's method, and our own script averages over energy, so counts and shares are approximate.", "A shell's centre is the mean energy of the middle 80% of its filled states, over all its element's atoms, and its marks are the means around their 10% and 90% points. Its count includes its share of the bonds, so a formally empty shell has one too.", "What a shell has below the lowest energy that is counted, as in the 2s bands of N, O and F, is left out, so its count can be short.", "Energies are from the valence-band top, and states are counted down to −12 eV. A shell may have gaps between its marks, so its centre is a mean and needn't be a level. Weight in a distant band can pull a mark far out, and the centre too.", "The shares of the highest filled and the lowest empty state are means over any states that are degenerate with them. Those within 0.3 eV can differ, since a flatter band nearby can outweigh that state.", "The rest of the states lies in shells that aren't named, such as most elements' outer s, or in no orbital, as between the atoms. Most metals' empty p shells aren't projected on, so their neighbours' counts and shares take in part of that weight.", "The empty d shell of Ca is projected on for the shares, and not for the counts.", "The d shell of Ca is wide enough to take in part of the neighbours' states, so its weight in the filled states can be too high.", "These states are calculated without spin–orbit coupling, which would split Hf 5d.", "The remaining notes are on the crystal's structure and ground state.", "The gap in r²SCAN is typically 20 to 30% too narrow, by our tests."], "caution": "The crystal's structure or ground state is in some doubt; see the notes after the results.", "values": {"filled_shells": {"Hf 5d": {"electrons_per_atom": 1.8, "centre_eV": -2.86, "lower_mark_eV": -3.8, "upper_mark_eV": -1.4}, "O 2p": {"electrons_per_atom": 5.1, "centre_eV": -1.78, "lower_mark_eV": -3.6, "upper_mark_eV": -0.4}}, "shares_within_0.3_eV_of_the_valence_band_top_percent": {"O 2p": 95, "Ca 3d": 2, "Hf 5d": 1, "the rest": 2}, "shares_within_0.3_eV_of_the_conduction_band_bottom_percent": {"Hf 5d": 76, "Ca 3d": 14, "O 2p": 4, "the rest": 6}, "shares_of_the_highest_filled_state_percent": {"O 2p": 98, "the rest": 2}, "shares_of_the_lowest_empty_state_percent": {"Hf 5d": 75, "Ca 3d": 15, "O 2p": 2, "the rest": 7}}, "structure": {"cell": {"a": 5.72, "b": 7.972, "c": 5.645}, "sites": [["Ca", "4e", 0, 0.25, 0.4762], ["Hf", "4a", 0, 0, 0], ["O", "4e", 0, 0.25, 0.887], ["O", "8g", 0.25, 0.0629, 0.25]], "relaxed_in": "r²SCAN", "starting_structure": "a calculated one from the Alexandria database"}, "ground_state": {"method": "r²SCAN", "program": "our DFT code", "energy_above_hull_meV_per_atom": 25, "magnetic_order": "none"}, "notes_on_the_results": {"notes": ["The remaining notes are on the crystal's structure and ground state.", "The crystal lies 25 meV per atom above another structure of this formula, one from the Materials Project in space group Pnma."]}, "run_times": {"this_property": ["Our DFT code, r²SCAN single point with density of states, 2 runs (10 atoms, 6×6×6 k-mesh, 12×12×12 k-mesh for the density of states): 13 to 18 s each on 16 vCPUs.", "Of these, the runs added for the analysis of the shells (methods run: r²SCAN) used 4.8 vCPU-minutes.", "Of these, the runs added for the analysis of the band edges (methods run: r²SCAN) used 3.5 vCPU-minutes.", "A calculation may also rest on runs that weren't added for it."]}}